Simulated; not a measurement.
{"formula": "BaCu2SnSeS3", "space_group": "P1", "property": "effective masses", "method": {"name": "r²SCAN+rVV10 without spin–orbit coupling or phonons, as the bare bands' conductivity masses, averaged over each edge's carriers at 300 K", "program": "The DFT code and BoltzTraP2 26.3.1"}, "notes": ["A carrier's mass is the harmonic mean over directions.", "The distance to the next band is the least at one k-point, among the states within 0.1 eV of the edge.", "The remaining notes are on the crystal's structure and ground state.", "r²SCAN+rVV10 puts Cu's and Ag's filled d levels too high, so such a compound's gap is typically 0.6 to 1.1 eV too narrow, and can close."], "caution": "Some of these results are doubtful; see the notes after them.", "values": {"electron_mass_mₑ": 0.31, "electron_masses_by_direction_mₑ": {"at 2° from c": 0.22, "at 21° from [11−1]": 0.29, "at 19° from [1−10]": 0.53}, "electron_density_of_states_mass_mₑ": 0.31, "effective_density_of_conduction_states_at_300_K_per_cm3": 4.3e+18, "conduction_bottom_at": "Γ", "distance_to_the_next_conduction_band_eV": 0.91, "hole_mass_mₑ": 1.2, "hole_masses_by_direction_mₑ": {"at 8° from c": 0.51, "at 18° from the normal to the bc plane": 2.2, "at 20° from the normal to the ac plane": 7.0}, "hole_density_of_states_mass_mₑ": 1.9, "effective_density_of_valence_states_at_300_K_per_cm3": 6.8e+19, "valence_top_at": "Γ", "distance_to_the_next_valence_band_eV": 0.06}, "structure": {"cell": {"a": 6.273, "b": 6.442, "c": 6.338, "alpha": 60.68, "beta": 60.45, "gamma": 79.04}, "sites": [["Ba", "1a", 0, 0, 0], ["Cu", "1a", 0.1981, 0.6132, 0.6552], ["Cu", "1a", 0.7738, 0.3732, 0.4918], ["Sn", "1a", 0.4936, 0.4932, 0.0094], ["Se", "1a", 0.4927, 0.8483, 0.5853], ["S", "1a", 0.1379, 0.4909, 0.4174], ["S", "1a", 0.5048, 0.1598, 0.9288], ["S", "1a", 0.8502, 0.4955, 0.0648]], "relaxed_in": "r²SCAN+rVV10", "starting_structure": "a calculated one from the Open Quantum Materials Database"}, "ground_state": {"method": "r²SCAN+rVV10", "program": "dft", "energy_above_hull_meV_per_atom": 34, "magnetic_order": "none"}, "notes_on_the_results": {"notes": ["The gap of these bands, 1.12 eV, is well under HSE06's with spin–orbit coupling, 1.96, so a light band's mass is probably too light.", "The remaining notes are on the crystal's structure and ground state.", "The crystal's relaxation moved far from the starting structure."], "on_the_method": {"known_error": "These bands' gap is far from HSE06's, which our tests don't cover, and a light band's mass can then be off by a factor of two or more."}}, "run_times": {"this_property": ["r²SCAN+rVV10 single point with band energies, 5 runs (8 atoms, 4×4×4 k-mesh): from 12 s (bands at 264 k-points) to 24 s (bands at 320 k-points) on 16 vCPUs (AMD EPYC), summing to 88 s.", "BoltzTraP2, band interpolation and Boltzmann transport (8 atoms, 3 bands, 704 irreducible k-points): 12 s on 4 vCPUs (Intel Xeon).", "Together these used 24 vCPU-minutes."]}}